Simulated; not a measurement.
{"material": "Pd on CdS(000-1)", "family": "semiconductors under one contact", "design": {"semiconductor": "CdS", "face": "(000-1)", "contact": "Pd"}, "name": "Pd on CdS(000-1)", "semiconductor": "CdS", "semiconductor_face": "(000-1)", "contact": "Pd", "contact_structure": "fcc", "contact_space_group": "Fm-3m", "spin": "none, so any magnetic order is left out", "terminating_element": null, "segregated_element": null, "method": "Periodic cells of alternating semiconductor and contact, each with two interfaces and its own orientation of the contact, which takes the strain. The learned potential PET-MAD chose each cell's endings and arrangement. Our DFT code then relaxed all but the semiconductor's middle in r²SCAN (PAW, 480 eV). A barrier joins r²SCAN's Fermi level to the bulk's HSE06 band edges through the electrostatic potential in that middle, with spin–orbit coupling in the valence edge. It is the named face's, and the interface energy is the mean of that face's and the opposite one's. The interface energy is against the bulk semiconductor and the strained contact, whose strain energy is the learned potential's, at the chemical potentials given, which are in the middle of any range that is left free, and against the pure element for any added atoms. That with no reservoir has each cell at the potentials that favour it least, of those that the two crystals allow. A relaxation has settled once its forces are under 0.12 eV/Å and the next step promises under 0.03 eV, or once they are under 0.35 eV/Å and two steps have gained under 0.03 eV.", "check_against_measurements": {"summary": "The calculated electron barriers were compared with 84 published values, for cleanly laid metals and a few silicides on 16 semiconductors, and their difference between two semiconductors under one contact was 0.42 eV off (root mean square), or 0.38 eV without two partly finished cases. Diamond, SiC, GaN and ZnO were then set aside, as their barriers had been 0.6 to 1.2 eV off in separate checks of changing the contact, and on the other eleven it was 0.30 eV off, against 0.58 eV for predicting none, with barriers that were 0.16 eV too low on average, and nearly 0.4 eV on ZnS, ZnTe and CdTe. The difference between two contacts on one III–V crystal was worse than predicting none, and so was that between two nitrides or other such compounds on Si or Ge. On Ge, counting a later comparison, six of the seven contacts that were calculated under 0.35 eV measure 0.49 to 0.60. The ordered alloys, InAs, GaSb, AlSb, AlP, BP, BAs, BeTe, CdSe, the polar faces of CdS, compound contacts on any of these but Si and Ge, hole barriers, interface energies and the effect of changing the face are unchecked.", "properties": {"electron barrier": {"bar": "missed, with an error in a change of 0.42 eV, against a bar of 0.40 and 1.50 for predicting no change, once two partly finished cases are counted", "least_change_taken_as_resolved": "0.45 eV"}}, "failed": {"a barrier's change between two contacts on one III–V crystal": "an error in a change of 0.22 eV, against a bar of 0.40 and 0.17 for predicting no change", "a barrier's change between two nitrides or other such compounds on Si or Ge": "an error in a change of 0.36 eV, against a bar of 0.40 and 0.26 for predicting no change"}}, "notes": ["on this polar face the barrier is rough, as the potential's slope in the semiconductor's middle is followed in a straight line to the face", "every interface is clean and at 0 K; the search lets the outer 3 to 4 Å of each crystal mix, which for a reactive metal can take up most or all of the contact, as that may be only 11 Å thick", "the search is short and can miss the lowest arrangement, and the barriers have no image lowering or band bending", "the k-mesh is shifted to leave out the zone's centre, so states at a band's very edge aren't sampled; a negative barrier means that the Fermi level lies in the band, and its size is rough", "VASP supplied the band edges' small steps from the k-mesh to the true extrema, and the spin–orbit shift", "the search could add or remove outer atoms, so the element that meets the contact needn't be the one that usually ends this face"], "caution": "Some of these results are doubtful; see the notes after them.", "electron_barrier_eV": 0.35, "hole_barrier_eV": 1.81, "hse06_band_gap_eV": 2.16, "interface_energy_J_per_m2": 0.55, "interface_energy_with_no_reservoir_J_per_m2": 0.76, "values_are": "means over the cells", "cells_without_a_result": 0, "barrier_standard_error_eV": 0.1, "barrier_standard_error_is": "from these cells' scatter", "chemical_potentials_against_the_elements_eV": {"Cd": -0.81, "S": -0.81, "Pd": 0.0}, "cells": [{"contact_face": "(111)", "contact_strains_percent": [-1.2, -1.2], "area_angstrom2": 45.2, "formula": "Cd21Pd41S23", "electron_barrier_eV": 0.49, "hole_barrier_eV": 1.68, "interface_energy_J_per_m2": 0.49, "rough_electron_barrier_at_the_opposite_face_eV": 0.53, "depth_of_the_deepest_atom_whose_bonding_differs_from_the_bulks_angstrom": 4.3, "k_mesh": [4, 4, 1], "largest_force_eV_per_angstrom": 0.057, "relaxation_settled": true, "thickest_mixed_layer_angstrom": 2.4, "contact_atoms": 41, "contact_atoms_over_3.6_angstrom_from_the_semiconductors": 18, "structure_from_the_learned_potential": {"lattice_angstrom": [[6.256, 3.612, 0.0], [-6.256, 3.612, 0.0], [-0.14, -2.082, 37.141]], "species": ["Pd", "Pd", "Pd", "Pd", "Pd", "Pd", "Pd", "S", "S", "S", "Pd", "Pd", "Pd", "Pd", "Pd", "Pd", "Cd", "Cd", "Cd", "S", "S", "S", "Cd", "Cd", "Cd", "S", "S", "S", "Cd", "Cd", "Cd", "S", "S", "S", "Cd", "Cd", "Cd", "S", "S", "S", "Cd", "Cd", "Cd", "S", "S", "S", "Cd", "Cd", "Cd", "S", "S", "S", "Pd", "Cd", "Cd", "S", "S", "Pd", "Cd", "Pd", "Pd", "Pd", "Pd", "Pd", "Pd", "Pd", "Pd", "Pd", "Pd", "Pd", "Pd", "Pd", "Pd", "Pd", "Pd", "Pd", "Pd", "Pd", "Pd", "Pd", "Pd", "Pd", "Pd", "Pd", "Pd"], "cartesian_positions_angstrom": [[-5.622, 3.875, -14.371], [-0.257, 2.815, -14.354], [-1.14, 5.451, -14.343], [2.44, 2.321, -14.33], [1.55, 4.903, -14.25], [-2.916, 3.342, -14.181], [4.197, 4.364, -14.021], [-0.029, 4.399, -12.603], [-4.281, 4.376, -12.548], [3.916, 4.109, -11.747], [-2.266, 5.213, -11.722], [-1.182, 2.613, -11.71], [1.694, 3.01, -11.703], [-0.064, 0.109, -11.651], [-3.88, 2.3, -11.584], [0.104, 4.856, -10.372], [-2.272, 3.526, -9.259], [-0.074, 0.042, -8.847], [2.05, 3.562, -8.838], [-4.195, 4.769, -8.083], [-2.165, 1.228, -8.061], [-0.178, 4.762, -8.016], [-4.17, 4.816, -5.5], [-2.085, 1.204, -5.5], [0.0, 4.816, -5.5], [-2.085, 3.612, -4.666], [0.0, 0.0, -4.666], [2.085, 3.612, -4.666], [-2.085, 3.612, -2.112], [0.0, 0.0, -2.112], [2.085, 3.612, -2.112], [-4.17, 4.816, -1.277], [-2.085, 1.204, -1.277], [0.0, 4.816, -1.277], [-4.17, 4.816, 1.277], [-2.085, 1.204, 1.277], [0.0, 4.816, 1.277], [-2.085, 3.612, 2.112], [0.0, 0.0, 2.112], [2.085, 3.612, 2.112], [-2.085, 3.612, 4.666], [0.0, 0.0, 4.666], [2.085, 3.612, 4.666], [-4.17, 4.816, 5.5], [-2.085, 1.204, 5.5], [0.0, 4.816, 5.5], [-0.008, 4.852, 8.026], [-4.184, 4.752, 8.039], [4.161, 4.782, 8.061], [2.03, 3.56, 8.829], [-2.045, 3.595, 8.872], [6.243, 3.623, 8.94], [0.023, 0.587, 11.253], [1.516, 3.185, 11.269], [-1.379, 3.429, 11.302], [3.978, 4.312, 11.738], [-4.046, 3.808, 11.966], [0.17, 3.81, 13.534], [-0.693, 6.353, 13.602], [1.958, 5.858, 13.651], [1.072, 1.271, 13.675], [-2.506, 4.366, 13.674], [2.88, 3.33, 13.663], [-1.605, 1.774, 13.678], [-1.285, 3.319, 15.923], [1.396, 2.809, 15.933], [0.5, 5.362, 15.959], [-2.187, 5.898, 15.999], [-0.397, 0.736, 15.993], [-3.977, 3.833, 16.004], [3.175, 4.87, 15.999], [1.701, 4.348, 18.269], [-2.772, 2.82, 18.263], [-5.469, 3.313, 18.269], [4.366, 3.835, 18.293], [-0.994, 4.868, 18.26], [2.576, 1.784, 18.289], [-0.1, 2.295, 18.234], [1.998, 5.905, 20.527], [-2.478, 4.378, 20.584], [1.085, 1.265, 20.528], [-1.605, 1.783, 20.534], [-0.722, 6.414, 20.579], [2.888, 3.322, 20.651], [0.209, 3.837, 20.508]]}, "structure_relaxed_in_r2scan": {"lattice_angstrom": [[6.256, 3.612, 0.0], [-6.256, 3.612, 0.0], [-0.103, -2.018, 37.148]], "species": ["Pd", "Pd", "Pd", "Pd", "Pd", "Pd", "Pd", "S", "S", "S", "Pd", "Pd", "Pd", "Pd", "Pd", "Pd", "Cd", "Cd", "Cd", "S", "S", "S", "Cd", "Cd", "Cd", "S", "S", "S", "Cd", "Cd", "Cd", "S", "S", "S", "Cd", "Cd", "Cd", "S", "S", "S", "Cd", "Cd", "Cd", "S", "S", "S", "Cd", "Cd", "Cd", "S", "S", "S", "Pd", "Cd", "Cd", "S", "S", "Pd", "Cd", "Pd", "Pd", "Pd", "Pd", "Pd", "Pd", "Pd", "Pd", "Pd", "Pd", "Pd", "Pd", "Pd", "Pd", "Pd", "Pd", "Pd", "Pd", "Pd", "Pd", "Pd", "Pd", "Pd", "Pd", "Pd", "Pd"], "cartesian_positions_angstrom": [[-5.639, 3.871, -14.366], [-0.272, 2.79, -14.378], [-1.157, 5.44, -14.37], [2.425, 2.302, -14.341], [1.536, 4.898, -14.243], [-2.925, 3.342, -14.197], [4.174, 4.345, -13.999], [-0.054, 4.415, -12.612], [-4.294, 4.384, -12.537], [3.916, 4.108, -11.702], [-2.267, 5.19, -11.697], [-1.149, 2.585, -11.721], [1.718, 3.026, -11.689], [-0.066, 0.077, -11.655], [-3.852, 2.318, -11.588], [0.12, 4.863, -10.369], [-2.273, 3.536, -9.292], [-0.079, 0.068, -8.888], [2.07, 3.57, -8.88], [-4.194, 4.78, -8.068], [-2.167, 1.246, -8.042], [-0.18, 4.776, -8.019], [-4.17, 4.816, -5.5], [-2.085, 1.204, -5.5], [0.0, 4.816, -5.5], [-2.085, 3.612, -4.666], [0.0, 0.0, -4.666], [2.085, 3.612, -4.666], [-2.085, 3.612, -2.112], [0.0, 0.0, -2.112], [2.085, 3.612, -2.112], [-4.17, 4.816, -1.277], [-2.085, 1.204, -1.277], [0.0, 4.816, -1.277], [-4.17, 4.816, 1.277], [-2.085, 1.204, 1.277], [0.0, 4.816, 1.277], [-2.085, 3.612, 2.112], [0.0, 0.0, 2.112], [2.085, 3.612, 2.112], [-2.085, 3.612, 4.666], [0.0, 0.0, 4.666], [2.085, 3.612, 4.666], [-4.17, 4.816, 5.5], [-2.085, 1.204, 5.5], [0.0, 4.816, 5.5], [0.004, 4.827, 8.029], [-4.172, 4.741, 8.047], [4.178, 4.765, 8.074], [2.046, 3.546, 8.84], [-2.034, 3.578, 8.877], [6.262, 3.595, 8.916], [0.053, 0.53, 11.259], [1.527, 3.161, 11.29], [-1.394, 3.389, 11.326], [3.995, 4.25, 11.751], [-4.021, 3.828, 11.951], [0.164, 3.837, 13.547], [-0.717, 6.371, 13.645], [1.939, 5.893, 13.669], [1.041, 1.285, 13.68], [-2.542, 4.381, 13.699], [2.858, 3.351, 13.678], [-1.618, 1.81, 13.682], [-1.292, 3.303, 15.925], [1.394, 2.799, 15.935], [0.489, 5.349, 15.969], [-2.192, 5.891, 16.021], [-0.408, 0.728, 15.998], [-3.994, 3.837, 16.025], [3.164, 4.872, 16.001], [1.704, 4.351, 18.264], [-2.769, 2.822, 18.257], [-5.486, 3.315, 18.272], [4.356, 3.837, 18.295], [-0.995, 4.872, 18.264], [2.567, 1.78, 18.303], [-0.095, 2.304, 18.226], [2.003, 5.933, 20.507], [-2.47, 4.394, 20.574], [1.08, 1.288, 20.525], [-1.6, 1.807, 20.519], [-0.732, 6.434, 20.591], [2.88, 3.339, 20.661], [0.225, 3.867, 20.502]]}}, {"contact_face": "(111)", "contact_strains_percent": [0.6, 0.6], "area_angstrom2": 60.2, "formula": "Cd28Pd54S29", "electron_barrier_eV": 0.42, "hole_barrier_eV": 1.75, "interface_energy_J_per_m2": 0.5, "rough_electron_barrier_at_the_opposite_face_eV": 0.25, "depth_of_the_deepest_atom_whose_bonding_differs_from_the_bulks_angstrom": 4.3, "k_mesh": [4, 4, 1], "largest_force_eV_per_angstrom": 0.041, "relaxation_settled": true, "thickest_mixed_layer_angstrom": 2.3, "contact_atoms": 54, "contact_atoms_over_3.6_angstrom_from_the_semiconductors": 26, "structure_from_the_learned_potential": {"lattice_angstrom": [[8.341, 0.0, 0.0], [4.17, 7.223, 0.0], [-3.173, -0.258, 36.829]], "species": ["Pd", "Pd", "Pd", "Pd", "Pd", "Pd", "Pd", "Pd", "Pd", "S", "S", "Pd", "Pd", "Pd", "Pd", "Pd", "Pd", "S", "Pd", "Pd", "Pd", "Cd", "Cd", "Cd", "Cd", "S", "S", "S", "S", "Cd", "Cd", "Cd", "Cd", "S", "S", "S", "S", "Cd", "Cd", "Cd", "Cd", "S", "S", "S", "S", "Cd", "Cd", "Cd", "Cd", "S", "S", "S", "S", "Cd", "Cd", "Cd", "Cd", "S", "S", "S", "S", "Cd", "Cd", "Cd", "Cd", "S", "S", "S", "S", "Pd", "Cd", "Cd", "Cd", "S", "S", "Pd", "Pd", "Cd", "Pd", "Pd", "Pd", "Pd", "Pd", "Pd", "Pd", "Pd", "Pd", "Pd", "Pd", "Pd", "Pd", "Pd", "Pd", "Pd", "Pd", "Pd", "Pd", "Pd", "Pd", "Pd", "Pd", "Pd", "Pd", "Pd", "Pd", "Pd", "Pd", "Pd", "Pd", "Pd", "Pd"], "cartesian_positions_angstrom": [[6.898, 4.766, -14.389], [9.759, 4.764, -14.384], [1.363, 0.029, -14.293], [6.952, 0.027, -14.288], [8.329, 2.384, -14.281], [4.158, 4.868, -14.217], [5.544, 2.395, -14.164], [2.77, 2.393, -14.163], [8.325, 7.173, -14.13], [8.33, 5.182, -12.596], [4.161, 1.594, -12.461], [8.327, 0.888, -11.982], [10.49, 5.97, -11.957], [6.173, 5.982, -11.966], [6.952, 3.26, -11.958], [9.704, 3.251, -11.954], [4.16, 3.734, -11.62], [4.163, 6.08, -10.983], [5.595, 1.185, -10.74], [2.737, 1.185, -10.734], [8.328, 5.167, -10.326], [2.189, 3.674, -9.328], [6.15, 3.665, -9.318], [4.181, 7.014, -8.556], [8.348, 7.191, -8.508], [6.334, 1.234, -8.152], [2.021, 1.236, -8.15], [8.345, 4.634, -8.019], [4.17, 4.566, -7.979], [6.256, 1.204, -5.5], [8.341, 4.816, -5.5], [2.085, 1.204, -5.5], [4.17, 4.816, -5.5], [0.0, 0.0, -4.666], [10.426, 3.612, -4.666], [8.341, 7.223, -4.666], [6.256, 3.612, -4.666], [0.0, 0.0, -2.112], [10.426, 3.612, -2.112], [8.341, 7.223, -2.112], [6.256, 3.612, -2.112], [6.256, 1.204, -1.277], [8.341, 4.816, -1.277], [2.085, 1.204, -1.277], [4.17, 4.816, -1.277], [6.256, 1.204, 1.277], [8.341, 4.816, 1.277], [2.085, 1.204, 1.277], [4.17, 4.816, 1.277], [0.0, 0.0, 2.112], [10.426, 3.612, 2.112], [8.341, 7.223, 2.112], [6.256, 3.612, 2.112], [0.0, 0.0, 4.666], [10.426, 3.612, 4.666], [8.341, 7.223, 4.666], [6.256, 3.612, 4.666], [6.256, 1.204, 5.5], [8.341, 4.816, 5.5], [2.085, 1.204, 5.5], [4.17, 4.816, 5.5], [6.327, 1.247, 7.998], [2.148, 1.172, 8.034], [8.331, 4.961, 8.066], [4.113, 4.752, 8.09], [4.206, 7.195, 8.833], [6.274, 3.651, 8.853], [10.317, 3.569, 8.89], [4.265, 0.118, 8.938], [4.973, 0.197, 11.214], [6.096, 2.826, 11.212], [9.697, 2.903, 11.235], [7.865, 0.277, 11.261], [3.795, 4.596, 11.942], [7.954, 5.48, 11.936], [7.929, 3.688, 13.384], [0.968, 1.327, 13.408], [3.728, 1.347, 13.436], [6.506, 1.312, 13.427], [6.496, 6.19, 13.518], [2.378, 3.733, 13.571], [5.171, 3.745, 13.584], [3.763, 6.169, 13.599], [9.347, 6.144, 13.623], [7.919, 2.143, 15.724], [5.158, 6.98, 15.786], [2.35, 2.132, 15.796], [5.157, 2.134, 15.803], [6.56, 4.545, 15.803], [10.711, 6.978, 15.813], [9.307, 4.532, 15.822], [7.918, 6.964, 15.845], [3.76, 4.549, 15.867], [10.704, 5.359, 18.067], [9.312, 2.93, 18.049], [7.938, 0.549, 18.065], [7.932, 5.349, 18.077], [6.559, 2.94, 18.04], [5.152, 0.539, 18.069], [5.159, 5.37, 18.054], [3.75, 2.934, 18.06], [2.362, 0.543, 18.077], [9.324, 6.151, 20.301], [7.955, 3.73, 20.309], [6.553, 1.354, 20.31], [6.534, 6.171, 20.309], [5.156, 3.735, 20.238], [3.752, 1.353, 20.318], [3.77, 6.172, 20.299], [2.35, 3.732, 20.308], [0.983, 1.329, 20.364]]}, "structure_relaxed_in_r2scan": {"lattice_angstrom": [[8.341, 0.0, 0.0], [4.17, 7.223, 0.0], [-3.184, -0.265, 36.874]], "species": ["Pd", "Pd", "Pd", "Pd", "Pd", "Pd", "Pd", "Pd", "Pd", "S", "S", "Pd", "Pd", "Pd", "Pd", "Pd", "Pd", "S", "Pd", "Pd", "Pd", "Cd", "Cd", "Cd", "Cd", "S", "S", "S", "S", "Cd", "Cd", "Cd", "Cd", "S", "S", "S", "S", "Cd", "Cd", "Cd", "Cd", "S", "S", "S", "S", "Cd", "Cd", "Cd", "Cd", "S", "S", "S", "S", "Cd", "Cd", "Cd", "Cd", "S", "S", "S", "S", "Cd", "Cd", "Cd", "Cd", "S", "S", "S", "S", "Pd", "Cd", "Cd", "Cd", "S", "S", "Pd", "Pd", "Cd", "Pd", "Pd", "Pd", "Pd", "Pd", "Pd", "Pd", "Pd", "Pd", "Pd", "Pd", "Pd", "Pd", "Pd", "Pd", "Pd", "Pd", "Pd", "Pd", "Pd", "Pd", "Pd", "Pd", "Pd", "Pd", "Pd", "Pd", "Pd", "Pd", "Pd", "Pd", "Pd", "Pd"], "cartesian_positions_angstrom": [[6.9, 4.765, -14.419], [9.752, 4.746, -14.398], [1.357, 0.016, -14.351], [6.944, 0.016, -14.314], [8.326, 2.378, -14.31], [4.142, 4.853, -14.223], [5.537, 2.388, -14.202], [2.778, 2.369, -14.198], [8.323, 7.178, -14.114], [8.338, 5.197, -12.608], [4.169, 1.645, -12.46], [8.353, 0.888, -12.037], [10.484, 5.991, -11.977], [6.176, 5.98, -12.001], [6.941, 3.26, -11.998], [9.71, 3.258, -11.982], [4.142, 3.779, -11.596], [4.169, 6.124, -10.94], [5.602, 1.188, -10.754], [2.736, 1.175, -10.751], [8.326, 5.138, -10.32], [2.193, 3.657, -9.359], [6.137, 3.654, -9.363], [4.18, 7.012, -8.528], [8.353, 7.186, -8.588], [6.326, 1.224, -8.118], [2.033, 1.222, -8.124], [8.339, 4.624, -8.017], [4.168, 4.548, -7.955], [6.256, 1.204, -5.5], [8.341, 4.816, -5.5], [2.085, 1.204, -5.5], [4.17, 4.816, -5.5], [0.0, 0.0, -4.666], [10.426, 3.612, -4.666], [8.341, 7.223, -4.666], [6.256, 3.612, -4.666], [0.0, 0.0, -2.112], [10.426, 3.612, -2.112], [8.341, 7.223, -2.112], [6.256, 3.612, -2.112], [6.256, 1.204, -1.277], [8.341, 4.816, -1.277], [2.085, 1.204, -1.277], [4.17, 4.816, -1.277], [6.256, 1.204, 1.277], [8.341, 4.816, 1.277], [2.085, 1.204, 1.277], [4.17, 4.816, 1.277], [0.0, 0.0, 2.112], [10.426, 3.612, 2.112], [8.341, 7.223, 2.112], [6.256, 3.612, 2.112], [0.0, 0.0, 4.666], [10.426, 3.612, 4.666], [8.341, 7.223, 4.666], [6.256, 3.612, 4.666], [6.256, 1.204, 5.5], [8.341, 4.816, 5.5], [2.085, 1.204, 5.5], [4.17, 4.816, 5.5], [6.302, 1.232, 8.001], [2.139, 1.163, 8.038], [8.319, 4.95, 8.072], [4.099, 4.751, 8.101], [4.192, 7.196, 8.826], [6.261, 3.636, 8.839], [10.308, 3.559, 8.88], [4.253, 0.107, 8.939], [4.997, 0.231, 11.232], [6.104, 2.856, 11.236], [9.71, 2.944, 11.252], [7.882, 0.268, 11.278], [3.798, 4.579, 11.94], [7.976, 5.492, 11.927], [7.922, 3.697, 13.379], [0.974, 1.336, 13.398], [3.741, 1.35, 13.477], [6.518, 1.308, 13.448], [6.514, 6.198, 13.52], [2.378, 3.74, 13.596], [5.164, 3.752, 13.608], [3.769, 6.157, 13.607], [9.361, 6.14, 13.642], [7.939, 2.153, 15.716], [5.18, 6.984, 15.768], [2.365, 2.142, 15.81], [5.175, 2.14, 15.821], [6.563, 4.55, 15.821], [10.73, 6.982, 15.806], [9.316, 4.537, 15.838], [7.937, 6.969, 15.85], [3.77, 4.554, 15.888], [10.701, 5.358, 18.078], [9.311, 2.937, 18.059], [7.938, 0.548, 18.048], [7.933, 5.351, 18.089], [6.555, 2.944, 18.052], [5.152, 0.537, 18.071], [5.163, 5.376, 18.064], [3.751, 2.933, 18.074], [2.368, 0.542, 18.071], [9.308, 6.139, 20.316], [7.929, 3.721, 20.33], [6.537, 1.35, 20.316], [6.52, 6.164, 20.326], [5.138, 3.736, 20.258], [3.742, 1.345, 20.334], [3.755, 6.166, 20.298], [2.337, 3.724, 20.328], [0.971, 1.321, 20.356]]}}, {"contact_face": "(111)", "contact_strains_percent": [-0.2, -0.2], "area_angstrom2": 105.4, "formula": "Cd49Pd95S53", "electron_barrier_eV": 0.16, "hole_barrier_eV": 2.0, "interface_energy_J_per_m2": 0.66, "rough_electron_barrier_at_the_opposite_face_eV": 0.37, "depth_of_the_deepest_atom_whose_bonding_differs_from_the_bulks_angstrom": 4.3, "k_mesh": [4, 4, 1], "largest_force_eV_per_angstrom": 0.108, "relaxation_settled": true, "thickest_mixed_layer_angstrom": 2.7, "contact_atoms": 95, "contact_atoms_over_3.6_angstrom_from_the_semiconductors": 49, "structure_from_the_learned_potential": {"lattice_angstrom": [[8.341, 7.223, 0.0], [-10.426, 3.612, 0.0], [7.037, 2.31, 37.327]], "species": ["Pd", "Pd", "Pd", "Pd", "Pd", "Pd", "Pd", "Pd", "Pd", "Pd", "Pd", "Pd", "Pd", "Pd", "Pd", "Pd", "S", "S", "Pd", "Pd", "Pd", "Pd", "Pd", "Pd", "Pd", "Pd", "Pd", "Pd", "Pd", "Pd", "Pd", "S", "S", "S", "S", "S", "Pd", "Pd", "Cd", "Cd", "Cd", "Cd", "Cd", "Cd", "Cd", "S", "S", "S", "S", "S", "S", "S", "Cd", "Cd", "Cd", "Cd", "Cd", "Cd", "Cd", "S", "S", "S", "S", "S", "S", "S", "Cd", "Cd", "Cd", "Cd", "Cd", "Cd", "Cd", "S", "S", "S", "S", "S", "S", "S", "Cd", "Cd", "Cd", "Cd", "Cd", "Cd", "Cd", "S", "S", "S", "S", "S", "S", "S", "Cd", "Cd", "Cd", "Cd", "Cd", "Cd", "Cd", "S", "S", "S", "S", "S", "S", "S", "Cd", "Cd", "Cd", "Cd", "Cd", "Cd", "Cd", "S", "S", "S", "S", "S", "S", "S", "Cd", "Cd", "Pd", "Cd", "Cd", "Cd", "Cd", "S", "S", "S", "S", "Pd", "Pd", "Cd", "Pd", "Pd", "Pd", "Pd", "Pd", "Pd", "Pd", "Pd", "Pd", "Pd", "Pd", "Pd", "Pd", "Pd", "Pd", "Pd", "Pd", "Pd", "Pd", "Pd", "Pd", "Pd", "Pd", "Pd", "Pd", "Pd", "Pd", "Pd", "Pd", "Pd", "Pd", "Pd", "Pd", "Pd", "Pd", "Pd", "Pd", "Pd", "Pd", "Pd", "Pd", "Pd", "Pd", "Pd", "Pd", "Pd", "Pd", "Pd", "Pd", "Pd", "Pd", "Pd", "Pd", "Pd", "Pd", "Pd", "Pd", "Pd", "Pd", "Pd", "Pd"], "cartesian_positions_angstrom": [[-1.444, 3.814, -14.713], [-4.578, 7.407, -14.738], [-2.468, 9.203, -14.717], [-6.736, 5.64, -14.69], [5.41, 6.545, -14.678], [-1.995, 6.548, -14.669], [2.766, 7.482, -14.642], [-3.44, 1.989, -14.659], [3.294, 4.732, -14.645], [-4.012, 4.706, -14.68], [-6.114, 2.889, -14.623], [-8.716, 3.838, -14.612], [0.726, 5.699, -14.554], [-0.842, 1.105, -14.579], [0.103, 8.388, -14.557], [1.152, 2.978, -14.548], [-5.592, 4.587, -13.023], [-0.896, 5.31, -12.982], [3.915, 6.335, -12.518], [-4.043, 8.842, -12.507], [-4.808, 1.766, -12.346], [-1.635, 10.137, -12.37], [-6.046, 6.786, -12.349], [1.205, 7.491, -12.255], [-0.695, 3.027, -12.217], [1.835, 4.462, -12.206], [1.92, 1.779, -12.141], [6.181, 7.902, -12.157], [-1.67, 7.413, -12.069], [-7.051, 3.176, -11.938], [-3.042, 4.954, -11.954], [-3.021, 2.668, -11.292], [-0.038, 1.107, -11.148], [-3.995, 7.067, -11.141], [-0.167, 8.925, -10.989], [2.468, 6.161, -10.809], [-0.39, 5.296, -10.666], [4.522, 4.949, -10.297], [2.036, 3.305, -9.662], [-6.351, 3.523, -9.275], [-2.153, 3.636, -8.937], [0.012, 7.253, -8.718], [0.034, 0.042, -8.63], [4.169, 7.147, -8.621], [-4.206, 7.117, -8.451], [0.07, 4.702, -8.249], [-8.26, 4.845, -8.114], [-4.298, 4.661, -8.082], [2.109, 8.464, -8.045], [-2.112, 1.206, -8.029], [-2.129, 8.436, -8.018], [3.943, 4.6, -7.993], [-8.341, 4.816, -5.5], [4.17, 4.816, -5.5], [-4.17, 4.816, -5.5], [-2.085, 8.427, -5.5], [-2.085, 1.204, -5.5], [0.0, 4.816, -5.5], [2.085, 8.427, -5.5], [-6.256, 3.612, -4.666], [-4.17, 7.223, -4.666], [-2.085, 3.612, -4.666], [0.0, 7.223, -4.666], [0.0, 0.0, -4.666], [2.085, 3.612, -4.666], [4.17, 7.223, -4.666], [-6.256, 3.612, -2.112], [-4.17, 7.223, -2.112], [-2.085, 3.612, -2.112], [0.0, 7.223, -2.112], [0.0, 0.0, -2.112], [2.085, 3.612, -2.112], [4.17, 7.223, -2.112], [-8.341, 4.816, -1.277], [4.17, 4.816, -1.277], [-4.17, 4.816, -1.277], [-2.085, 8.427, -1.277], [-2.085, 1.204, -1.277], [0.0, 4.816, -1.277], [2.085, 8.427, -1.277], [-8.341, 4.816, 1.277], [4.17, 4.816, 1.277], [-4.17, 4.816, 1.277], [-2.085, 8.427, 1.277], [-2.085, 1.204, 1.277], [0.0, 4.816, 1.277], [2.085, 8.427, 1.277], [-6.256, 3.612, 2.112], [-4.17, 7.223, 2.112], [-2.085, 3.612, 2.112], [0.0, 7.223, 2.112], [0.0, 0.0, 2.112], [2.085, 3.612, 2.112], [4.17, 7.223, 2.112], [-6.256, 3.612, 4.666], [-4.17, 7.223, 4.666], [-2.085, 3.612, 4.666], [0.0, 7.223, 4.666], [0.0, 0.0, 4.666], [2.085, 3.612, 4.666], [4.17, 7.223, 4.666], [-8.341, 4.816, 5.5], [4.17, 4.816, 5.5], [-4.17, 4.816, 5.5], [-2.085, 8.427, 5.5], [-2.085, 1.204, 5.5], [0.0, 4.816, 5.5], [2.085, 8.427, 5.5], [2.052, 8.382, 7.984], [0.013, 4.833, 8.001], [4.211, 4.748, 8.028], [-2.167, 1.221, 8.051], [-2.176, 8.455, 8.065], [-8.326, 4.786, 8.07], [-4.114, 4.818, 8.073], [-0.053, 7.245, 8.863], [-6.218, 3.553, 8.855], [4.092, 7.148, 8.866], [2.082, 3.616, 8.865], [-0.049, 0.067, 8.888], [-2.008, 3.613, 8.936], [-4.177, 7.191, 8.966], [-6.114, 2.819, 11.246], [3.298, 6.794, 11.247], [-3.786, 7.015, 11.3], [0.285, 7.517, 11.32], [-0.383, 0.623, 11.315], [1.948, 4.053, 11.322], [-1.153, 3.863, 11.319], [-3.089, 1.445, 11.847], [-3.873, 4.779, 11.888], [-2.274, 8.723, 11.923], [-7.98, 4.912, 11.982], [-4.311, 2.851, 13.354], [1.96, 8.24, 13.345], [5.059, 4.658, 13.412], [2.458, 5.571, 13.476], [-0.614, 9.132, 13.535], [-1.643, 1.971, 13.533], [0.386, 3.757, 13.531], [7.171, 6.435, 13.595], [2.988, 2.877, 13.604], [4.589, 7.341, 13.61], [-2.257, 4.692, 13.608], [-0.138, 6.387, 13.66], [0.894, 1.025, 13.663], [-6.906, 3.718, 13.664], [-4.902, 5.6, 13.706], [-2.722, 7.345, 13.736], [-5.845, 2.512, 15.779], [2.992, 7.045, 15.796], [3.519, 4.342, 15.825], [0.42, 7.952, 15.837], [-1.165, 3.443, 15.846], [-0.658, 0.738, 15.864], [-3.254, 1.65, 15.854], [5.606, 6.146, 15.881], [0.939, 5.226, 15.869], [-3.792, 4.319, 15.894], [1.424, 2.542, 15.913], [-8.474, 3.421, 15.919], [-4.311, 7.06, 15.945], [-2.198, 8.862, 15.94], [-1.686, 6.132, 15.94], [-6.406, 5.243, 15.929], [-7.961, 4.938, 18.176], [-0.137, 2.23, 18.16], [-1.7, 10.376, 18.168], [-2.729, 3.135, 18.14], [6.123, 7.655, 18.149], [-3.776, 8.558, 18.183], [-5.348, 4.026, 18.128], [3.52, 8.544, 18.092], [4.036, 5.844, 18.121], [-5.876, 6.75, 18.156], [0.917, 9.446, 18.117], [1.437, 6.741, 18.115], [1.951, 4.036, 18.148], [-1.161, 7.656, 18.176], [-0.639, 4.924, 18.162], [-3.246, 5.843, 18.173], [0.902, 1.035, 20.452], [-1.69, 1.936, 20.422], [7.186, 6.465, 20.422], [-4.3, 2.815, 20.363], [4.544, 7.342, 20.386], [5.094, 4.637, 20.409], [-6.91, 3.739, 20.379], [1.945, 8.238, 20.35], [2.477, 5.522, 20.384], [3.0, 2.828, 20.404], [-0.658, 9.163, 20.429], [-0.128, 6.436, 20.4], [0.386, 3.734, 20.448], [-2.726, 7.364, 20.461], [-2.2, 4.639, 20.423], [-4.8, 5.551, 20.391]]}, "structure_relaxed_in_r2scan": {"lattice_angstrom": [[8.341, 7.223, 0.0], [-10.426, 3.612, 0.0], [7.045, 2.309, 37.37]], "species": ["Pd", "Pd", "Pd", "Pd", "Pd", "Pd", "Pd", "Pd", "Pd", "Pd", "Pd", "Pd", "Pd", "Pd", "Pd", "Pd", "S", "S", "Pd", "Pd", "Pd", "Pd", "Pd", "Pd", "Pd", "Pd", "Pd", "Pd", "Pd", "Pd", "Pd", "S", "S", "S", "S", "S", "Pd", "Pd", "Cd", "Cd", "Cd", "Cd", "Cd", "Cd", "Cd", "S", "S", "S", "S", "S", "S", "S", "Cd", "Cd", "Cd", "Cd", "Cd", "Cd", "Cd", "S", "S", "S", "S", "S", "S", "S", "Cd", "Cd", "Cd", "Cd", "Cd", "Cd", "Cd", "S", "S", "S", "S", "S", "S", "S", "Cd", "Cd", "Cd", "Cd", "Cd", "Cd", "Cd", "S", "S", "S", "S", "S", "S", "S", "Cd", "Cd", "Cd", "Cd", "Cd", "Cd", "Cd", "S", "S", "S", "S", "S", "S", "S", "Cd", "Cd", "Cd", "Cd", "Cd", "Cd", "Cd", "S", "S", "S", "S", "S", "S", "S", "Cd", "Cd", "Pd", "Cd", "Cd", "Cd", "Cd", "S", "S", "S", "S", "Pd", "Pd", "Cd", "Pd", "Pd", "Pd", "Pd", "Pd", "Pd", "Pd", "Pd", "Pd", "Pd", "Pd", "Pd", "Pd", "Pd", "Pd", "Pd", "Pd", "Pd", "Pd", "Pd", "Pd", "Pd", "Pd", "Pd", "Pd", "Pd", "Pd", "Pd", "Pd", "Pd", "Pd", "Pd", "Pd", "Pd", "Pd", "Pd", "Pd", "Pd", "Pd", "Pd", "Pd", "Pd", "Pd", "Pd", "Pd", "Pd", "Pd", "Pd", "Pd", "Pd", "Pd", "Pd", "Pd", "Pd", "Pd", "Pd", "Pd", "Pd", "Pd", "Pd", "Pd"], "cartesian_positions_angstrom": [[-1.44, 3.811, -14.692], [-4.571, 7.408, -14.77], [-2.477, 9.194, -14.744], [-6.746, 5.65, -14.748], [5.41, 6.548, -14.676], [-1.974, 6.538, -14.677], [2.771, 7.478, -14.672], [-3.442, 2.001, -14.663], [3.283, 4.73, -14.675], [-4.019, 4.715, -14.652], [-6.118, 2.895, -14.626], [-8.722, 3.828, -14.618], [0.712, 5.684, -14.625], [-0.846, 1.09, -14.562], [0.11, 8.396, -14.594], [1.15, 2.96, -14.56], [-5.677, 4.626, -13.041], [-0.796, 5.318, -12.965], [3.908, 6.286, -12.547], [-4.035, 8.808, -12.506], [-4.809, 1.72, -12.372], [-1.636, 10.123, -12.386], [-6.058, 6.847, -12.402], [1.191, 7.475, -12.31], [-0.745, 3.026, -12.178], [1.786, 4.468, -12.257], [1.916, 1.78, -12.146], [6.167, 7.924, -12.146], [-1.651, 7.369, -12.022], [-7.033, 3.166, -11.91], [-2.891, 4.917, -11.91], [-3.121, 2.663, -11.236], [-0.034, 1.096, -11.139], [-3.971, 6.959, -11.172], [-0.154, 8.901, -10.989], [2.44, 6.169, -10.822], [-0.322, 5.279, -10.565], [4.505, 4.936, -10.3], [2.03, 3.317, -9.683], [-6.338, 3.54, -9.29], [-2.136, 3.658, -8.965], [0.024, 7.28, -8.736], [0.033, 0.046, -8.679], [4.173, 7.155, -8.698], [-4.211, 7.122, -8.528], [0.078, 4.704, -8.178], [-8.261, 4.846, -8.098], [-4.286, 4.67, -8.055], [2.124, 8.475, -8.02], [-2.112, 1.215, -8.014], [-2.131, 8.441, -7.998], [3.949, 4.609, -7.985], [-8.341, 4.816, -5.5], [4.17, 4.816, -5.5], [-4.17, 4.816, -5.5], [-2.085, 8.427, -5.5], [-2.085, 1.204, -5.5], [0.0, 4.816, -5.5], [2.085, 8.427, -5.5], [-6.256, 3.612, -4.666], [-4.17, 7.223, -4.666], [-2.085, 3.612, -4.666], [0.0, 7.223, -4.666], [0.0, 0.0, -4.666], [2.085, 3.612, -4.666], [4.17, 7.223, -4.666], [-6.256, 3.612, -2.112], [-4.17, 7.223, -2.112], [-2.085, 3.612, -2.112], [0.0, 7.223, -2.112], [0.0, 0.0, -2.112], [2.085, 3.612, -2.112], [4.17, 7.223, -2.112], [-8.341, 4.816, -1.277], [4.17, 4.816, -1.277], [-4.17, 4.816, -1.277], [-2.085, 8.427, -1.277], [-2.085, 1.204, -1.277], [0.0, 4.816, -1.277], [2.085, 8.427, -1.277], [-8.341, 4.816, 1.277], [4.17, 4.816, 1.277], [-4.17, 4.816, 1.277], [-2.085, 8.427, 1.277], [-2.085, 1.204, 1.277], [0.0, 4.816, 1.277], [2.085, 8.427, 1.277], [-6.256, 3.612, 2.112], [-4.17, 7.223, 2.112], [-2.085, 3.612, 2.112], [0.0, 7.223, 2.112], [0.0, 0.0, 2.112], [2.085, 3.612, 2.112], [4.17, 7.223, 2.112], [-6.256, 3.612, 4.666], [-4.17, 7.223, 4.666], [-2.085, 3.612, 4.666], [0.0, 7.223, 4.666], [0.0, 0.0, 4.666], [2.085, 3.612, 4.666], [4.17, 7.223, 4.666], [-8.341, 4.816, 5.5], [4.17, 4.816, 5.5], [-4.17, 4.816, 5.5], [-2.085, 8.427, 5.5], [-2.085, 1.204, 5.5], [0.0, 4.816, 5.5], [2.085, 8.427, 5.5], [2.057, 8.378, 7.988], [0.027, 4.834, 8.004], [4.211, 4.752, 8.034], [-2.159, 1.221, 8.062], [-2.174, 8.459, 8.079], [-8.32, 4.787, 8.084], [-4.112, 4.817, 8.086], [-0.048, 7.246, 8.847], [-6.211, 3.542, 8.849], [4.098, 7.151, 8.852], [2.09, 3.614, 8.851], [-0.042, 0.068, 8.888], [-1.999, 3.622, 8.907], [-4.177, 7.191, 8.944], [-6.104, 2.841, 11.266], [3.29, 6.82, 11.26], [-3.771, 7.023, 11.291], [0.238, 7.53, 11.331], [-0.385, 0.611, 11.336], [1.933, 4.047, 11.334], [-1.179, 3.853, 11.332], [-3.04, 1.425, 11.806], [-3.854, 4.783, 11.865], [-2.285, 8.747, 11.901], [-7.96, 4.92, 11.998], [-4.303, 2.842, 13.356], [1.951, 8.241, 13.336], [5.062, 4.661, 13.453], [2.456, 5.574, 13.489], [-0.632, 9.127, 13.56], [-1.659, 1.973, 13.543], [0.377, 3.766, 13.544], [7.174, 6.425, 13.619], [2.996, 2.887, 13.619], [4.585, 7.357, 13.607], [-2.278, 4.698, 13.626], [-0.135, 6.392, 13.666], [0.893, 1.038, 13.667], [-6.915, 3.714, 13.676], [-4.902, 5.58, 13.699], [-2.722, 7.342, 13.734], [-5.84, 2.519, 15.783], [3.005, 7.05, 15.8], [3.519, 4.342, 15.844], [0.428, 7.955, 15.846], [-1.161, 3.448, 15.851], [-0.648, 0.744, 15.871], [-3.245, 1.646, 15.865], [5.614, 6.141, 15.895], [0.954, 5.228, 15.882], [-3.789, 4.327, 15.911], [1.431, 2.548, 15.92], [-8.473, 3.424, 15.932], [-4.312, 7.055, 15.939], [-2.19, 8.853, 15.963], [-1.673, 6.136, 15.952], [-6.4, 5.249, 15.944], [-7.96, 4.938, 18.19], [-0.129, 2.227, 18.162], [-1.699, 10.37, 18.181], [-2.72, 3.141, 18.145], [6.128, 7.653, 18.157], [-3.774, 8.549, 18.203], [-5.344, 4.03, 18.14], [3.528, 8.543, 18.097], [4.042, 5.84, 18.132], [-5.866, 6.754, 18.174], [0.925, 9.449, 18.126], [1.448, 6.738, 18.122], [1.96, 4.03, 18.164], [-1.152, 7.654, 18.196], [-0.628, 4.927, 18.173], [-3.238, 5.847, 18.181], [0.905, 1.034, 20.466], [-1.696, 1.939, 20.422], [7.178, 6.452, 20.433], [-4.294, 2.808, 20.375], [4.543, 7.328, 20.423], [5.093, 4.63, 20.456], [-6.902, 3.735, 20.394], [1.952, 8.231, 20.363], [2.471, 5.521, 20.413], [3.005, 2.826, 20.43], [-0.655, 9.165, 20.45], [-0.126, 6.424, 20.42], [0.388, 3.73, 20.464], [-2.726, 7.356, 20.494], [-2.208, 4.639, 20.438], [-4.802, 5.552, 20.425]]}}], "notes_on_the_results": {"notes": ["in cell 1 the two interfaces together are rich in the semiconductor's anions, as the search could choose among a face's endings and add atoms; a real contact with fewer to draw on could have another barrier", "at electron barriers under 0.18 eV the Fermi level is inside r²SCAN's own conduction band, whose electrons may hold the barrier up", "in all of its cells the two crystals have mixed, so the interface isn't abrupt: the barrier there is that of the mixed layer found, and not of the contact's own crystal and face, and the interface energy includes the heat of that reaction, as far as this thin cell and short search let it go", "the search could add or remove atoms at the chemical potentials given, as if from a reservoir, and the interface energy includes what that gained; had the two crystals been their only source, with pure elements left over, the same cells would give 0.76 J/m², or less if those elements reacted in turn", "the calculated gap is 0.2 to 0.4 eV narrower than the measured one"]}, "run_times": ["structure search with the learned potential PET-MAD, 3 runs (85 to 197 atoms): 645 to 1,089 s each on 16 vCPUs (AMD EPYC).", "r²SCAN relaxation in our DFT code, 3 runs (85 to 197 atoms): 146 to 443 s each on 16 vCPUs (Intel Xeon).", "r²SCAN single point in our DFT code (85 atoms): 192 s on 16 vCPUs (AMD EPYC).", "r²SCAN single point in our DFT code (111 atoms): 338 s on 16 vCPUs (AMD EPYC).", "r²SCAN single point in our DFT code (197 atoms): 431 s on 60 vCPUs (AMD EPYC)."]}